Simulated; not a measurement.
{"formula": "Y2CoNi2", "space_group": "Immm", "property": "electric field gradients and quadrupole couplings", "method": {"name": "r²SCAN", "program": "our DFT code", "known_error": "In our tests on 74 crystals, none a known magnet or with a U, 83 quadrupole couplings lay typically 10% from the measured ones, but small ones can be far off, and in four salts with nearly degenerate d orbitals Fe's Mössbauer splittings were mostly 1.6 to 3 times too large."}, "notes": ["The gradients are for atoms at rest. Vzz is the tensor's principal value of largest size. A coupling is the size of eQVzz/h, for the isotope's tabulated quadrupole moment Q (Stone, IAEA, INDC(NDS)-0833, 2021).", "The gradient at Ni is less sure than the known error says. In our repeats of gradients over 0.3 × 10²¹ V/m² that passed our other checks, our DFT code's and VASP's sizes differed by over a quarter at 17 of 48 sites of Ni and 12 of 44 of Ir, against 4% of all others.", "The gradients are those of the magnetic state, whose order, uneven filling of the orbitals or slight distortion can give a site a gradient or an asymmetry that the structure's symmetry forbids. Where it makes a site's atoms differ, the largest is given. An NQR line leaves out the hyperfine field of that order, which would split it.", "The remaining notes are on the crystal's structure and ground state.", "r²SCAN puts the magnetic metals Cr, Fe and Co too low in energy beside many of their compounds, so one that has been made can seem unstable, most of all where that element is among its competing phases.", "r²SCAN can give a metal moments that are too large, or that the real one lacks, and can choose the wrong order."], "caution": "Some of these results are doubtful; see the notes after them.", "values": {"sites": {"Y": {"Vzz_1e21_V_per_m2": -5.64, "asymmetry": 0.84}, "Co": {"Vzz_1e21_V_per_m2": -1.1, "asymmetry": 0.19, "Vzz_axis": "along b", "isotope": "59Co", "quadrupole_coupling_size_MHz": 11.2, "highest_NQR_line_MHz": 2.38}, "Ni": {"Vzz_1e21_V_per_m2": -3.03, "asymmetry": 0.69, "isotope": "61Ni", "quadrupole_coupling_size_MHz": 11.9, "highest_NQR_line_MHz": 6.38}}}, "structure": {"cell": {"a": 4.103, "b": 5.092, "c": 8.523}, "sites": [["Y", "4i", 0, 0, 0.3072], ["Co", "2b", 0, 0.5, 0.5], ["Ni", "4g", 0, 0.2465, 0]], "relaxed_in": "r²SCAN", "starting_structure": "a calculated one from the Alexandria database"}, "ground_state": {"method": "r²SCAN", "program": "our DFT code", "energy_above_hull_meV_per_atom": 46, "magnetic_order": "antiferromagnetic"}, "notes_on_the_results": {"notes": ["By Löwdin's projections, Co's d orbitals hold 7.71 electrons, and dxy + dx²−y² − (dxz + dyz)/2 − dz² is −0.04, with z along the axis of Vzz. These counts move charge from anions to cations, so they compare only between sites with like neighbours, and to about 0.03 electron. A positive imbalance makes Vzz more positive, but uneven p orbitals, which aren't counted, often outweigh it.", "At Y and Ni, a coarser mesh of k-points may change the gradient by up to a quarter, or by 0.04 × 10²¹ V/m² where it is small.", "Where the asymmetry is near 1, Vzz's sign and axis say little."]}, "run_times": {"this_property": ["Our DFT code, r²SCAN single point with electric field gradients, 2 runs (10 atoms, spin-polarised): 39 s (990 k-points) and 72 s (2,156 k-points) on 16 vCPUs (AMD EPYC).", "Our DFT code, r²SCAN single point (10 atoms, 480 k-points, spin-polarised): 30 s on 16 vCPUs (AMD EPYC).", "Together these used 38 vCPU-minutes."]}}